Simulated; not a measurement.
{"formula": "VSbO5", "space_group": "C2/c", "property": "Seebeck coefficient against doping and temperature", "of": {"carriers": "electrons"}, "method": {"name": "Boltzmann equation at a constant relaxation time, on HSE06's bands with spin–orbit coupling, as our own script fitted them to its levels and r²SCAN's", "program": "The DFT code and BoltzTraP2 26.3.1", "known_error": "In our only tests with gaps over 1 eV in r²SCAN, on three oxides and TiCoSb, whose gaps reach 2.2 eV, it fell short of all 14 measured coefficients, typically by a third."}, "notes": ["BoltzTraP2 interpolated the bands from 136 k-points that symmetry leaves distinct, and misses further points near the edges by about 1 meV.", "Each mass is that of one parabolic band with as many electrons and the same conductivity or Seebeck coefficient.", "The values without an axis are for grains of all orientations side by side. In so low a symmetry the axes are the conductivity's principal ones, which are found anew at each doping and temperature.", "While one sign of carrier conducts, the coefficient depends on how the relaxation time changes with energy, and not on its length. The second set of values has scattering in proportion to the density of states, which in doped crystals missed measurements by more, nearly always falling short, and sometimes had the wrong sign.", "The highest power factor is sought among the dopings of 10¹⁷ to 10²¹ per cm³ that give the coefficient the carriers' own sign, and leave the Fermi level within 0.5 eV of the gap.", "Doping only moves the Fermi level in the static crystal's bands, which is crude at 10²¹ per cm³. Phonon drag and polarons are left out, and whether the crystal can be so doped or so heated isn't calculated.", "The remaining notes are on the crystal's structure and ground state.", "In our tests on thirteen oxides of pentavalent V, the gap in r²SCAN was from 13% narrower than the measured one to 30% wider, and more often wider."], "values": {"net_doping_per_cm3": [1e+18, 1e+19, 1e+20, 1e+21], "seebeck_coefficient_microvolt_per_K": {"300 K": [-520, -323, -143, -37], "600 K": [-610, -412, -221, -72], "900 K": [-662, -464, -269, -100]}, "seebeck_coefficient_with_scattering_by_density_of_states_microvolt_per_K": {"300 K": [-470, -276, -107, -19], "600 K": [-560, -363, -176, -38], "900 K": [-610, -413, -220, -57]}, "seebeck_coefficient_by_axis_microvolt_per_K": {"best conducting": {"300 K": [-520, -324, -144, -40], "600 K": [-612, -414, -223, -76], "900 K": [-665, -467, -272, -103]}, "second": {"300 K": [-518, -322, -142, -35], "600 K": [-607, -409, -218, -68], "900 K": [-658, -460, -265, -96]}, "third": {"300 K": [-520, -324, -143, -37], "600 K": [-610, -412, -221, -72], "900 K": [-662, -464, -270, -101]}}, "conductivity_over_relaxation_time_1e18_per_ohm_m_s": {"300 K": [0.024, 0.23, 2.3, 21], "600 K": [0.023, 0.23, 2.3, 21], "900 K": [0.022, 0.22, 2.2, 20]}, "conductivity_over_relaxation_time_by_axis_1e18_per_ohm_m_s": {"best conducting": {"300 K": [0.029, 0.29, 2.9, 27], "600 K": [0.029, 0.29, 2.9, 27], "900 K": [0.028, 0.28, 2.8, 26]}, "second": {"300 K": [0.026, 0.26, 2.6, 22], "600 K": [0.025, 0.25, 2.5, 21], "900 K": [0.024, 0.24, 2.3, 20]}, "third": {"300 K": [0.015, 0.15, 1.5, 14], "600 K": [0.015, 0.15, 1.5, 13], "900 K": [0.014, 0.14, 1.4, 13]}}, "fermi_level_above_the_conduction_band_bottom_eV": {"300 K": [-0.09, -0.03, 0.05, 0.28], "600 K": [-0.24, -0.12, 0.02, 0.27], "900 K": [-0.41, -0.23, -0.04, 0.25]}, "conductivity_mass_in_electron_masses": {"300 K": [1.2, 1.2, 1.2, 1.3], "600 K": [1.2, 1.2, 1.2, 1.4], "900 K": [1.3, 1.3, 1.3, 1.4]}, "seebeck_mass_in_electron_masses": {"300 K": [1.2, 1.2, 1.2, 1.3], "600 K": [1.2, 1.2, 1.2, 1.2], "900 K": [1.2, 1.2, 1.2, 1.2]}, "highest_power_factor_over_relaxation_time_1e10_W_per_m_K2_s": {"300 K": 4.8, "600 K": 13, "900 K": 22}, "doping_at_that_power_factor_per_cm3": {"300 K": 1e+20, "600 K": 3e+20, "900 K": 5e+20}, "seebeck_coefficient_at_that_power_factor_microvolt_per_K": {"300 K": -130, "600 K": -136, "900 K": -148}, "gap_of_these_bands_eV": 3.49}, "structure": {"cell": {"a": 7.085, "b": 8.637, "c": 7.204, "beta": 113.9}, "sites": [["V", "4e", 0, 0.3366, 0.25], ["Sb", "4a", 0, 0, 0], ["O", "4e", 0, 0.9219, 0.25], ["O", "8f", 0.0769, 0.2147, 0.1091], ["O", "8f", 0.202, 0.4481, 0.406]], "relaxed_in": "r²SCAN", "starting_structure": "a calculated one, made by putting other elements into a structure from the Materials Project or the Crystallography Open Database and relaxing it with the learned potential PET-OMat"}, "ground_state": {"method": "r²SCAN", "program": "dft", "energy_above_hull_meV_per_atom": 0, "magnetic_order": "none"}, "notes_on_the_results": {"notes": ["The bands are r²SCAN's, corrected by a fit to HSE06's own levels at 40 k-points. Near the edges the fit misses a point that is left out of it by about 5 meV, on average.", "The bands have a gap of 3.49 eV, against a gap of 2.36 eV in r²SCAN with spin–orbit coupling.", "Within 0.3 eV of their bottom, the conduction bands have minima at the zone-boundary point k = (0, 1, 0) (one valley). Here k is in the reciprocal axes of the conventional cell. Valleys with a barrier of under 15 meV between them count as one."]}, "run_times": {"this_property": ["r²SCAN+SOC single point with band energies, 4 runs (14 atoms, 48 k-points): from 8 s (bands at 10 k-points) to 27 s (bands at 72 k-points) on 16 vCPUs, summing to 74 s.", "Gaussian-process model of a hybrid's correction to the bands, 3 runs: 2 s each on 4 vCPUs (AMD EPYC), summing to 6 s.", "HSE06+SOC single point with band energies, 2 runs (14 atoms, 3×3×3 k-mesh, light settings): 73 s (bands at 12 k-points) and 85 s (bands at 18 k-points) on 16 vCPUs (AMD EPYC).", "BoltzTraP2, band interpolation and Boltzmann transport (14 atoms, 11 bands, 136 irreducible k-points): 5 s on 4 vCPUs (AMD EPYC).", "BoltzTraP2, band interpolation and search for valleys (14 atoms, 11 bands, 136 irreducible k-points): 2 s on 4 vCPUs (AMD EPYC).", "Together these used 63 vCPU-minutes."]}}